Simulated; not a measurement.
{"step": "BH2Cl* → BH2* + Cl*", "face": "Rh(111)", "about": "Part of a network of reactions for the thermal atomic layer deposition of Rh on itself. The slab was cut from the crystal at rev-vdW-DF2's lattice (a = 3.811 Å), and is 6.6 Å thick, with its lowest 50% of atoms held. In rev-vdW-DF2's tests of this slab with Cl, CO and an adatom, a finer k-mesh than the energies' moved an energy of adsorption by up to 0.01 eV (0.6%), a wider cell (where the site was the same) by 0.04 eV (2.1%), and more held layers by 0.06 eV (3.0%), where the percentages are of those energies' mean size. The clean slab has no moment in rev-vdW-DF2, but r²SCAN+rVV10 has a magnetic state that is 3 meV an atom lower, which isn't used.", "method": "Plane-wave PAW DFT in our DFT code. rev-vdW-DF2 made the structures and vibrations, from starts that learned potentials proposed, and r²SCAN+rVV10, optB88-vdW and RPBE are single points on those structures. optB88-vdW is close kin to rev-vdW-DF2, so their agreement shows little, and RPBE has no dispersion, so it binds large fragments too weakly. A star marks what is adsorbed. Each fragment is alone in its cell on a clean face, where a film that grows is crowded and rough. Energies are electronic, with no zero-point energy unless they say so. The slab is Rh64, with its lowest 32 atoms held, in a cell of 1.01 nm² by 22.5 Å, with a dipole correction. Its k-mesh is 2×2 shifted for structures and 3×3 shifted for energies, which are extrapolated from a Gaussian smearing of 0.2 eV. Each energy had a search for lower electronic states. rev-vdW-DF2's also tested for a magnet, and the other methods have spin only where it found one. Wavenumbers are with the slab held still, so by the reduced mass the stretch of a bond to one of its atoms is too low, by up to about half where that atom is much the lighter. Reactants and products are each at their lowest found, and apart, from runs that aren't among those timed here. Free molecules and solids were relaxed in rev-vdW-DF2 too, in cells and meshes of their own, and each method has one cutoff for them and the slab. Atoms count as bonded within 1.22 times the sum of their covalent radii plus 0.1 Å, and hollows of different stacking aren't told apart.", "search": "The learned potential PET-MAD began 18 scans and 40 guesses with the bonds half made, and refined the lowest, which it also tried at 24 other places. Another learned potential climbed from 32 copies of the lowest tops. DFT tried 2 of the lowest paths, and a lower one may exist. Moves between sites and conformers are taken to be faster than the step. One calculator jumped between all these structures, which is the likely cause of any warning on its trajectory's energy.", "known_errors": ["Against 15 barriers of small molecules on Ru, Rh, Ir and NiAl, derived from measurements (three are those of functionals that match molecular beams, one of them RPBE), the mean absolute error was 0.41 eV (46% of the mean size) in rev-vdW-DF2, 0.50 (55%) in r²SCAN+rVV10, 0.35 (39%) in optB88-vdW and 0.16 (18%) in RPBE. On average rev-vdW-DF2 put the 7 from the gas 0.56 eV (77%) too low, the 5 splittings on the surface 0.29 eV (31%) too low and the 3 recombinations 0.28 eV (22%) too high. In rev-vdW-DF2, 29 differences between them of over 0.2 eV (0.87 on average) were 58% off, and 86% had the right sign. So rev-vdW-DF2 missed our pass mark (0.2 eV and 25%, with differences under 50% off and 85% right in sign). RPBE met it. Trends between faces are barely tested. No measured case had a halogen, a precursor or a large ligand, or was on Mo or a silicide.", "A random 162 steps were searched again on PET-MAD alone, about three times as hard and from another seed. In rev-vdW-DF2 its top was over 0.1 eV lower (about 14% of a typical barrier) in 24, and that much higher in 11. Only 10 of the lower ones were converged saddles that lead to the products, and those were at most 0.5 eV lower.", "As a test of the program alone, VASP made r²SCAN+rVV10 single points on the same structures for 1099 steps of smaller fragments without spin. Its barriers differed from our DFT code's by a mean 0.004 eV (0.6% of their mean size), and by at most 0.03."], "outcome": "The top is a saddle that was converged on DFT's forces, with a negative curvature along its mode. DFT relaxations from its two sides gave the structures before and after it. Those could stop at 0.05 eV/Å, so either may be a shelf and no true minimum.", "top_above_the_reactants_eV": {"rev-vdW-DF2": 0.43, "r²SCAN+rVV10": 0.45, "optB88-vdW": 0.4, "RPBE": 0.51, "range": "0.11 eV, 25% of their mean size (0.05 eV without RPBE)"}, "top_above_the_free_molecule_eV": {"rev-vdW-DF2": -1.85, "r²SCAN+rVV10": -2.24, "optB88-vdW": -1.68, "RPBE": -0.94, "range": "1.30 eV, 77% of their mean size (0.56 eV without RPBE)", "signs": "agree"}, "reaction_energy_eV": {"rev-vdW-DF2": -0.38, "r²SCAN+rVV10": -0.44, "optB88-vdW": -0.4, "RPBE": -0.26, "range": "0.18 eV, 49% of their mean size (0.06 eV without RPBE)", "signs": "agree"}, "rates": {"about": "By transition-state theory, at kT/h over the highest in free energy of the top and the two sides, with no tunnelling, diffusion or count of equivalent paths. Where two fragments meet, a constant is per site, and is to be multiplied by both coverages. The adsorbate's atoms vibrate harmonically on a rigid slab, with imaginary modes and those under 50 cm⁻¹ raised to that, which understates the entropy of what is loosely bound.", "°C": [200, 300, 400], "forward": {"rev-vdW-DF2_zero_point_change_to_the_top_eV": -0.02, "rev-vdW-DF2_prefactor_over_the_top_at_300_°C_per_s": "2.8e+12", "log10_rate_constant_per_s": {"rev-vdW-DF2": [8.1, 8.9, 9.4], "r²SCAN+rVV10": [7.9, 8.7, 9.3], "optB88-vdW": [8.4, 9.2, 9.7], "RPBE": [7.3, 8.2, 8.9], "range": [1.1, 1.0, 0.8], "range_without_RPBE": [0.5, 0.5, 0.4]}}, "backward": {"rev-vdW-DF2_zero_point_change_to_the_top_eV": -0.01, "rev-vdW-DF2_prefactor_over_the_top_at_300_°C_per_s": "4.5e+12", "log10_rate_constant_per_s": {"rev-vdW-DF2": [4.1, 5.6, 6.6], "r²SCAN+rVV10": [3.3, 4.9, 6.1], "optB88-vdW": [4.3, 5.7, 6.7], "RPBE": [4.6, 6.0, 7.0], "range": [1.3, 1.1, 0.9], "range_without_RPBE": [1.0, 0.8, 0.6]}}, "from_the_gas": {"about": "Of an ideal gas that is trapped at every collision, and then either leaves or takes this step, on 15 sites a nm².", "collisions_per_site_and_s_at_10_Pa": [12000.0, 11000.0, 9700.0], "log10_chance_per_collision": {"rev-vdW-DF2": [0.0, 0.0, 0.0], "r²SCAN+rVV10": [0.0, 0.0, 0.0], "optB88-vdW": [0.0, 0.0, 0.0], "RPBE": [0.0, 0.0, 0.0], "range": [0.0, 0.0, 0.0], "range_without_RPBE": [0.0, 0.0, 0.0]}}}, "in_rev-vdW-DF2": {"apart": {"BH2Cl*": "B to 3 Rh; H to 1 Rh (×2); Cl to 1 Rh", "BH2*": "B to 3 Rh; H to 1 Rh", "Cl*": "Cl to 3 Rh"}, "along_the_path": {"before": {"eV_against_the_top_on_the_structures_mesh": -0.43, "parting_B1–Cl4_Å": 1.83, "bonded": "B to 3 Rh; H to 1 Rh (×2); Cl to 1 Rh"}, "top": {"eV_against_the_top_on_the_structures_mesh": 0.0, "parting_B1–Cl4_Å": 2.5, "bonded": "B to 3 Rh; H to 1 Rh (×2); Cl to 1 Rh"}, "after": {"eV_against_the_top_on_the_structures_mesh": -0.52, "parting_B1–Cl4_Å": 3.42, "bonded": "B to 3 Rh; H to 1 Rh (×2); Cl to 3 Rh"}}, "at_the_top": {"bonds_to_the_slab_Å": {"B1–Rh(s)": [2.06, 2.06, 2.12], "H2–Rh(s)": [1.86], "H3–Rh(s)": [1.86], "Cl4–Rh(s)": [2.34]}, "own_bonds_Å": {"B1–H2": 1.29, "B1–H3": 1.29}, "bader_charge_e": -0.24, "bader_charges_e": {"B1": 0.93, "H2": -0.39, "H3": -0.39, "Cl4": -0.4}, "work_function_eV": {"clean": 5.43, "with_it": 5.47}, "d_band_centre_of_the_bonded_atoms_when_clean_eV": -1.77, "largest_move_of_a_slab_atom_Å": 0.12, "wavenumbers_cm-1": "123i 16 258 338 384 437 491 579 677 1021 1916 1979", "structure_Å": "B1 0.00 0.00 1.38; H2 0.14 1.18 1.89; H3 -0.96 -0.71 1.89; Cl4 1.97 -1.18 2.36; Rh(s) 1.46 -0.84 0.10; Rh(s) 0.06 1.59 0.07; Rh(s) -1.34 -0.84 0.07"}}, "notes": ["No barrier was sought between the gas and its adsorbed state."], "run_times": ["a search for a fragment's poses with the learned potential PET-MAD (68 atoms): 136 s on 16 vCPUs (AMD EPYC).", "a search for a step's saddles with the learned potential PET-MAD (68 atoms): 301 s on 16 vCPUs (AMD EPYC).", "rev-vdW-DF2 search for a saddle and its ends in our DFT code, with the learned potential PET-MAD choosing the steps, 2 runs (68 atoms): 438 to 596 s each on 16 vCPUs (AMD EPYC, Intel Xeon).", "rev-vdW-DF2 relaxation of a slab in our DFT code (64 atoms): 27 s on 16 vCPUs (AMD EPYC).", "rev-vdW-DF2 single point on a slab in our DFT code, with a search for lower electronic states, 3 runs (64 to 68 atoms): 21 to 592 s each on 16 vCPUs (AMD EPYC, Intel Xeon).", "r²SCAN+rVV10 single point on a slab in our DFT code, with a search for lower electronic states, 2 runs (64 to 68 atoms): 103 to 120 s each on 16 vCPUs (AMD EPYC).", "optB88-vdW single point on a slab in our DFT code, with a search for lower electronic states, 2 runs (64 to 68 atoms): 43 to 110 s each on 16 vCPUs (AMD EPYC, Intel Xeon).", "RPBE single point on a slab in our DFT code, with a search for lower electronic states, 2 runs (64 to 68 atoms): 26 to 106 s each on 16 vCPUs (AMD EPYC, Intel Xeon).", "searches for saddles and their ends with a learned potential, and not DFT (68 atoms): 12 s on one shared H100.", "rev-vdW-DF2 force constants of an adsorbate by finite differences in our DFT code (68 atoms): 434 s on 16 vCPUs (Intel Xeon)."]}